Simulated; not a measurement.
{"formula": "C11H18N2Sn", "space_group": "P-1", "property": "spin–orbit splittings at the band edges", "method": {"name": "r²SCAN with spin–orbit coupling", "program": "dft", "known_error": "In our tests on 11 semiconductors with no atom heavier than tellurium, r²SCAN's split-off energies were typically 5% under the measured ones (in Carrier and Wei, arXiv:cond-mat/0403409), while its gaps are usually too narrow, and its spin splittings have had only one test against measurement (Sakano et al., arXiv:1205.3005)."}, "notes": ["The bands, and so the gap, were made self-consistent with spin–orbit coupling, with no atom moved.", "The crystal has an inversion, which with time reversal keeps every level twofold, so no band's spins are split.", "Coordinates of k are in the reciprocal axes of the conventional cell.", "The remaining notes are on the crystal's structure and ground state.", "In a crystal of molecules, the gap in r²SCAN+rVV10 was typically 35 to 45% narrower than by G₀W₀ in our tests."], "values": {"r²SCAN_gap_without_the_coupling_eV": 3.21, "r²SCAN_gap_with_the_coupling_eV": 3.21, "valence_top_at": "zone-boundary point k = (0.5, −0.5, 0.5)", "conduction_bottom_at": "zone-boundary point k = (0.5, −0.5, 0.5)", "valence_spin_splitting_meV": 0, "valence_spin_splitting_coefficient_α_eV_Å": 0, "conduction_spin_splitting_meV": 0, "conduction_spin_splitting_coefficient_α_eV_Å": 0}, "structure": {"cell": {"a": 7.431, "b": 8.918, "c": 8.959, "alpha": 105.14, "beta": 90.98, "gamma": 100.27}, "sites": [["N", "2i", 0.0928, 0.3871, 0.435], ["N", "2i", 0.2513, 0.29, 0.7057], ["H", "2i", 0.0341, 0.2441, 0.1349], ["H", "2i", 0.0463, 0.1373, 0.7816], ["H", "2i", 0.0796, 0.623, 0.0947], ["H", "2i", 0.0479, 0.1039, 0.5782], ["H", "2i", 0.1986, 0.735, 0.2729], ["H", "2i", 0.1779, 0.0329, -0.0146], ["H", "2i", 0.2388, 0.5417, 0.1859], ["H", "2i", 0.2165, 0.0424, 0.6801], ["H", "2i", 0.2469, 0.3589, 0.9485], ["H", "2i", 0.2674, 0.7835, 0.7721], ["H", "2i", 0.2843, 0.6853, 0.9189], ["H", "2i", 0.4246, 0.6547, 0.7591], ["H", "2i", 0.407, 0.9259, 0.1125], ["H", "2i", 0.4251, 0.2559, 0.8793], ["H", "2i", 0.4396, 0.4548, 0.8719], ["H", "2i", 0.4571, 0.4089, 0.6012], ["H", "2i", 0.4931, 0.0448, 0.3937], ["H", "2i", 0.4943, 0.2231, 0.6156], ["Sn", "2i", 0.0731, 0.4874, 0.6677], ["C", "2i", 0.1354, 0.6161, 0.2056], ["C", "2i", 0.1354, 0.2016, 0.1937], ["C", "2i", 0.1341, 0.1343, 0.6852], ["C", "2i", 0.1773, 0.2704, 0.3554], ["C", "2i", 0.216, 0.0808, 0.1085], ["C", "2i", 0.2891, 0.6737, 0.7948], ["C", "2i", 0.3135, 0.2099, 0.4242], ["C", "2i", 0.3428, 0.0194, 0.1793], ["C", "2i", 0.3461, 0.3429, 0.8602], ["C", "2i", 0.389, 0.2856, 0.5877], ["C", "2i", 0.3889, 0.0859, 0.3366]], "relaxed_in": "r²SCAN+rVV10", "starting_structure": "a measured one from the Crystallography Open Database"}, "ground_state": {"method": "r²SCAN+rVV10", "program": "dft", "energy_above_hull_meV_per_atom": 145, "magnetic_order": "none"}, "notes_on_the_results": {"notes": ["Without the coupling, neither edge is a threefold level that lies clear of the other bands, so no split-off energy is given."]}, "run_times": {"this_property": ["r²SCAN single point, 2 runs (64 atoms): 11 s (18 k-points) and 29 s (75 k-points) on 16 vCPUs (Intel Xeon).", "r²SCAN single point with band energies, 2 runs (64 atoms, 18 k-points): 15 s (bands at 77 k-points) and 17 s (bands at 31 k-points) on 16 vCPUs.", "r²SCAN+SOC single point with band energies (64 atoms, 18 k-points, with a search for the band edges over many further k-points): 17 s on 16 vCPUs (AMD EPYC).", "Together these used 24 vCPU-minutes."]}}